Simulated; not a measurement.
{"formula": "NaCuSnS3", "space_group": "P2_1/m", "property": "spin–orbit splittings at the band edges", "method": {"name": "r²SCAN with spin–orbit coupling", "program": "dft", "known_error": "In our tests on 11 semiconductors with no atom heavier than tellurium, r²SCAN's split-off energies were typically 5% under the measured ones (in Carrier and Wei, arXiv:cond-mat/0403409), while its gaps are usually too narrow, and its spin splittings have had only one test against measurement (Sakano et al., arXiv:1205.3005)."}, "notes": ["The bands, and so the gap, were made self-consistent with spin–orbit coupling, with no atom moved.", "The crystal has an inversion, which with time reversal keeps every level twofold, so no band's spins are split.", "Coordinates of k are in the reciprocal axes of the conventional cell.", "The remaining notes are on the crystal's structure and ground state.", "r²SCAN puts Cu's and Ag's filled d levels too high, so such a compound's gap is typically 0.6 to 1.1 eV too narrow, and can close."], "values": {"r²SCAN_gap_without_the_coupling_eV": 0.21, "r²SCAN_gap_with_the_coupling_eV": 0.22, "valence_top_at": "Γ", "conduction_bottom_at": "zone-boundary point k = (0, 0, 0.5)", "valence_spin_splitting_meV": 0, "valence_spin_splitting_coefficient_α_eV_Å": 0, "conduction_spin_splitting_meV": 0, "conduction_spin_splitting_coefficient_α_eV_Å": 0}, "structure": {"cell": {"a": 7.217, "b": 3.809, "c": 9.841, "beta": 107.71}, "sites": [["Na", "2e", 0.165, 0.25, 0.1901], ["Cu", "2e", 0.903, 0.25, 0.4381], ["Sn", "2e", 0.3612, 0.25, 0.8263], ["S", "2e", 0.0065, 0.25, 0.681], ["S", "2e", 0.5704, 0.25, 0.325], ["S", "2e", 0.7119, 0.25, 1.0007]], "relaxed_in": "r²SCAN", "starting_structure": "a calculated one from the Alexandria database"}, "ground_state": {"method": "r²SCAN", "program": "dft", "energy_above_hull_meV_per_atom": 49, "magnetic_order": "none"}, "notes_on_the_results": {"notes": ["Without the coupling, neither edge is a threefold level that lies clear of the other bands, so no split-off energy is given."]}, "run_times": {"this_property": ["r²SCAN+SOC single point with band energies (12 atoms, 60 k-points, with a search for the band edges over many further k-points): 11 s on 16 vCPUs (AMD EPYC)."]}}